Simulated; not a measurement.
{"material": "amorphous Ga₂O₃", "defect": "holes trapped by the film itself, singly and as a closed-shell pair", "method": "These results are calculated by density functional theory, in the hybrid HSE06 unless a key names another functional. The film is modelled by 6 periodic cells, with no surface, which were chosen from 8 for a low energy and a wide gap. First the learned potential PET-MAD-S 1.6 quenched them from the melt at about 50 K/ps, with springs to keep hot anions from pairing. r²SCAN then aged each by keeping whichever of over 100 local disturbances lowered it, and r²SCAN+rVV10 relaxed it to zero stress. Plain r²SCAN then relaxed its atoms once more. Each site is one cell, with the deepest trap that was found in it at each charge. A pair can lie elsewhere than a single carrier, or switch several bonds, so U needn't be one trap's. Our plane-wave PAW DFT code relaxed each charge at fixed volume and spin, first in r²SCAN (500 eV) from distorted starts and from the neighbouring charges' structures, and then in HSE06 (450 eV) from the best of those, at the k-point (¼, ¼, ¼), with Γ too for the band edges. Spin–orbit coupling and zero-point motion are left out. Charged cells have Kumagai and Oba's correction, and vertical levels that of Gake et al., both in our own code, with the film's dielectric constants from perturbation theory in r²SCAN, at Γ in one to three of its cells.", "known_error": "In our tests, mostly on vacancies, H and main-group guests in oxides and nitrides, a site's thermodynamic level in HSE06 moved by 0.05 eV in VASP at the same structures (root mean square), by 0.2 in a cell four times as large, and by 0.2 with 60% more starts, which moved a mean of six sites by 0.1. Most hardly moved, and a few by 1 eV or more. Those starts moved HSE06's vertical levels by 0.4 eV, and formation energies in both HSE06 and r²SCAN by 0.2, apart from two sites in Si₃N₄. Where we compared them, HSE06's gaps of such cells lay from about 1.5 eV under measured ones (SiO₂ and AlN) to about 1 over (Nb₂O₅), so whether a level near an edge is in a real film's gap isn't settled.", "check_against_measurements": "In HSE06, eleven vertical levels in amorphous oxides were 0.9 eV from measured absorption, photoemission and detrapping energies (root mean square), which misses our bar of 0.6, though an absorption also has the attraction that these leave out. The error in a change was 1.2 eV, against 2.1 for predicting none. HSE06's thermodynamic levels in two silicate glasses failed against redox potentials in melts: under 80% of pairs were in order, and changes were worse than predicting none. A melt compensates each charge and these cells don't, and the errors follow the defect's charge, by about 1 eV for each unit.", "definitions": "A level is the Fermi level at which two relaxed charges are equal in energy, whatever barrier lies between them. A vertical level keeps the atoms of its first charge, and has no attraction between electron and hole. Each method's edges are its own highest filled and lowest empty levels of the same cell with nothing added. They can be tail states, and they and the film's own traps can lie on the miscoordinated atoms that a fast quench leaves. U is the level at which a charge gains an electron less that at which it loses one. A carrier counts as spread if under about half of it lies in a sphere of 15 atoms' volume. So small a cell can't hold a shallow, hydrogen-like state. A state with no unpaired electron is spin-restricted. Each method has its own state of each charge, which is the lowest that it found, except that one with a spread carrier has to be 0.7 eV lower to count. Charges that weren't tried can be lower, as the film itself can trap further carriers. A bond is any contact within 0.45 Å of the covalent radii's sum that no third atom bridges at over 80°. An atom's spin or share is that in its Voronoi cell.", "charges_tried": ["+2", "+1", "0"], "site": "5 of 6", "the_host_cells_atoms_by_number_of_bonds_in_r2scan": {"Ga": {"4": 17, "5": 22, "6": 3}, "O": {"2": 1, "3": 54, "4": 8}}, "structure_before_relaxing_made_from_the_r2scan_host": {"lattice_angstrom": [[10.882, 0.037, -0.084], [0.038, 10.499, -0.013], [-0.081, -0.012, 10.532]], "positions_angstrom": {"Ga1": [6.39, 2.27, 8.42], "Ga2": [7.03, 3.82, 4.78], "Ga3": [2.25, 4.35, 4.91], "Ga4": [0.13, 8.71, 8.74], "Ga5": [3.5, 2.39, 10.21], "Ga6": [4.71, 9.32, 2.86], "Ga7": [4.74, 5.57, 3.38], "Ga8": [6.81, 8.85, 5.44], "Ga9": [7.49, 9.39, 2.06], "Ga10": [9.65, 9.71, 4.56], "Ga11": [5.75, 0.45, 0.28], "Ga12": [3.3, 2.16, 6.96], "Ga13": [8.71, 1.4, 6.09], "Ga14": [9.72, 4.22, 1.78], "Ga15": [6.18, 3.78, 1.15], "Ga16": [8.01, 6.52, 3.33], "Ga17": [10.08, 4.19, 5.67], "Ga18": [5.25, 7.58, 8.38], "Ga19": [0.63, 6.13, 3.08], "Ga20": [3.73, 9.44, 6.24], "Ga21": [4.33, 2.37, 3.46], "Ga22": [3.18, 7.29, 1.44], "Ga23": [5.77, 1.2, 5.47], "Ga24": [9.52, 2.74, 8.77], "Ga25": [3.07, 5.84, 9.56], "Ga26": [6.02, 7.25, 0.77], "Ga27": [4.87, 4.76, 6.8], "Ga28": [2.9, 10.19, 8.76], "Ga29": [0.58, 1.2, -0.06], "Ga30": [8.49, 0.08, 9.2], "Ga31": [8.65, 1.69, 1.49], "Ga32": [2.4, 0.4, 1.94], "Ga33": [0.32, 1.85, 3.88], "Ga34": [8.45, 7.88, 9.49], "Ga35": [7.88, 5.08, 9.71], "Ga36": [0.38, 5.89, -0.16], "Ga37": [10.35, 8.97, 1.28], "Ga38": [7.83, 6.4, 6.58], "Ga39": [0.29, 7.05, 6.09], "Ga40": [1.63, 9.01, 3.83], "Ga41": [1.24, 3.59, 8.26], "Ga42": [2.48, 4.13, 1.76], "O43": [3.3, 8.77, 4.62], "O44": [4.2, 0.75, 2.54], "O45": [6.68, 0.57, 9.2], "O46": [1.09, 10.23, 9.18], "O47": [3.31, 4.25, 0.1], "O48": [1.93, 6.86, 0.17], "O49": [5.47, 10.03, 6.07], "O50": [6.59, 7.87, 9.62], "O51": [7.78, 3.4, 8.97], "O52": [6.71, 4.86, 6.34], "O53": [6.95, 1.89, 6.66], "O54": [4.81, 3.92, 2.36], "O55": [4.06, 1.87, 5.28], "O56": [8.02, 7.46, 4.92], "O57": [10.19, 2.4, 2.28], "O58": [9.59, 5.05, 0.06], "O59": [0.23, 2.86, 9.76], "O60": [0.67, 10.34, 1.18], "O61": [6.36, 7.61, 6.83], "O62": [7.96, 3.42, 1.56], "O63": [9.43, 1.32, -0.16], "O64": [10.18, 0.94, 4.99], "O65": [4.86, 3.08, 7.71], "O66": [0.5, 3.53, 4.64], "O67": [2.97, 9.03, 2.12], "O68": [3.84, 8.72, 7.99], "O69": [7.64, 7.46, 1.82], "O70": [0.21, 8.63, 5.06], "O71": [11.5, 7.93, 2.47], "O72": [10.33, 7.66, 10.18], "O73": [4.34, 5.92, 8.11], "O74": [3.88, 0.43, 10.1], "O75": [8.68, 3.15, 5.12], "O76": [9.2, 9.07, 8.25], "O77": [1.01, 7.71, 7.57], "O78": [4.12, 4.98, 5.07], "O79": [0.69, 4.83, 1.65], "O80": [2.37, 3.75, 6.66], "O81": [9.24, 1.18, 7.84], "O82": [6.21, 2.33, 4.04], "O83": [9.22, -0.9, 2.78], "O84": [6.7, 5.23, 3.6], "O85": [2.81, 5.82, 2.65], "O86": [6.5, 5.37, 0.25], "O87": [10.45, 3.56, 7.34], "O88": [1.27, 6.02, 4.84], "O89": [5.7, 9.27, 1.15], "O90": [4.94, 7.18, 2.47], "O91": [2.6, 3.2, 3.38], "O92": [2.5, 2.25, 8.68], "O93": [1.51, 0.41, 3.61], "O94": [8.66, 9.34, 0.27], "O95": [6.35, 9.35, 3.68], "O96": [9.68, 5.94, 6.08], "O97": [2.8, 0.35, 7.02], "O98": [7.14, 0.73, 1.64], "O99": [4.34, 7.11, -0.1], "O100": [8.36, 6.29, 8.43], "O101": [9.62, 5.59, 3.08], "O102": [5.41, 2.44, 10.53], "O103": [2.17, 1.97, 0.94], "O104": [1.34, 5.28, 8.9], "O105": [8.18, 10.11, 5.59]}}, "gap_in_hse06_ev": 3.75, "gap_in_r2scan_ev": 2.52, "levels": [{"charges": "+2/+1", "above_valence_edge_in_hse06_ev": 1.67, "below_conduction_edge_in_hse06_ev": 2.08, "above_valence_edge_in_r2scan_ev": 0.42}, {"charges": "+1/0", "above_valence_edge_in_hse06_ev": 0.87, "below_conduction_edge_in_hse06_ev": 2.88, "above_valence_edge_in_r2scan_ev": 0.21}, {"charges": "+2/0", "above_valence_edge_in_hse06_ev": 1.27, "below_conduction_edge_in_hse06_ev": 2.48, "above_valence_edge_in_r2scan_ev": 0.32}], "vertical_levels": [{"from_charge": "+1", "to_charge": "0", "above_valence_edge_in_hse06_ev": 2.79, "below_conduction_edge_in_hse06_ev": 0.96}], "u_by_charge_in_hse06_ev": {"+1": -0.8}, "states_in_hse06": [{"charge": "+2", "unpaired_electrons": 0, "carriers": "bound", "lowest_of_the_charges_tried_at_fermi_levels": "below 1.27 eV", "correction_included_in_hse06_ev": 0.59, "new_bonds_between_anions": ["O48–O71 at 1.44 Å"], "trapped_pairs": [{"what": "two holes, in a new bond", "mainly_on": [{"atom": "O48", "bonds": "O at 1.45, Ga at 1.93, Ga at 1.99 Å"}, {"atom": "O71", "bonds": "O at 1.45, Ga at 1.96, Ga at 2.01 Å"}]}], "other_minima": [{"uncorrected_energy_over_this_in_hse06_ev": 0.57, "unpaired_electrons": 0}], "unpaired_electrons_tried_in_either_method": [0], "starts": {"HSE06": 2, "r²SCAN": 24}, "largest_force_ev_per_angstrom": 0.017, "relaxed_positions_of_atoms_that_moved_over_0.15_angstrom": {"Ga4": [0.01, 8.8, 8.55], "Ga10": [9.72, 9.77, 4.4], "Ga18": [5.32, 7.6, 8.24], "Ga19": [0.63, 5.94, 3.08], "Ga20": [3.92, 9.55, 6.37], "Ga22": [3.16, 7.23, 1.69], "Ga25": [3.34, 5.64, 9.57], "Ga37": [10.26, 9.05, 1.08], "Ga39": [0.28, 7.1, 5.94], "Ga40": [1.86, 9.28, 4.07], "Ga41": [1.26, 3.74, 8.36], "O43": [3.5, 8.92, 4.75], "O48": [1.39, 7.25, 0.91], "O49": [5.64, 10.09, 6.16], "O67": [2.86, 8.99, 2.35], "O70": [0.27, 8.55, 4.66], "O71": [11.38, 7.6, 1.92], "O72": [10.29, 7.7, 9.92], "O73": [4.49, 5.89, 8.13], "O76": [9.06, 9.13, 8.14], "O77": [0.96, 7.93, 7.34], "O87": [10.48, 3.77, 7.44], "O99": [4.01, 7.06, 0.05], "O104": [1.5, 5.45, 9.17], "O105": [8.29, 10.12, 5.49]}}, {"charge": "+1", "unpaired_electrons": 1, "carriers": "bound", "correction_included_in_hse06_ev": 0.16, "atoms_with_most_spin": [{"atom": "O46", "spin": 0.5, "bonds": "Ga at 1.84, Ga at 1.85 Å"}, {"atom": "O60", "spin": 0.46, "bonds": "Ga at 1.91, Ga at 1.97, Ga at 2.13 Å"}], "other_minima": [{"uncorrected_energy_over_this_in_hse06_ev": 0.07, "unpaired_electrons": 1}, {"uncorrected_energy_over_this_in_hse06_ev": 0.22, "unpaired_electrons": 1}, {"uncorrected_energy_over_this_in_hse06_ev": 0.41, "unpaired_electrons": 1}], "unpaired_electrons_tried_in_either_method": [1], "starts": {"HSE06": 6, "r²SCAN": 9}, "largest_force_ev_per_angstrom": 0.026, "relaxed_positions_of_atoms_that_moved_over_0.15_angstrom": {"Ga29": [0.36, 1.67, 0.49], "Ga32": [2.61, 0.36, 1.68], "O46": [1.12, 9.99, 9.27], "O57": [10.32, 2.36, 2.09], "O60": [0.78, 10.32, 0.79], "O74": [3.71, 0.39, 10.33], "O83": [9.28, -0.79, 2.67], "O93": [1.44, 0.4, 3.26], "O103": [2.17, 2.11, 1.04]}}, {"charge": "0", "unpaired_electrons": 0, "lowest_of_the_charges_tried_at_fermi_levels": "above 1.27 eV", "unpaired_electrons_tried_in_either_method": [0], "starts": {"HSE06": 2, "r²SCAN": 6}, "largest_force_ev_per_angstrom": 0.009, "relaxed_positions_of_atoms_that_moved_over_0.15_angstrom": {"O43": [3.16, 8.67, 4.72]}}]}